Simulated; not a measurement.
{"formula": "Fe11Si5", "space_group": "Pm-3m", "property": "pair of antisites", "of": {"defect": "Fe and Si on each other's sites", "charge": 0}, "method": {"name": "r²SCAN supercell, relaxed in a fixed cell", "program": "dft", "known_error": "It wasn't checked against measurement; in seven tests a larger cell changed it by up to 0.34 eV, and may change it by more where the two atoms aren't neighbours or leave their sites."}, "notes": ["Those differ slightly, which adds to the error of any difference between the runs, and can by itself fail a check.", "Two nearby atoms of unlike elements, from among Fe and Si, were exchanged in a ferromagnetic supercell of 64 atoms that repeats every 9.6 Å, and all atoms were relaxed in the fixed cell.", "An element's sites are numbered in the order in which the structure lists them.", "The remaining notes are on the crystal's structure and ground state.", "r²SCAN puts the magnetic metals Cr, Fe and Co too low in energy beside many of their compounds, so one that has been made can seem unstable, most of all where that element is among its competing phases.", "r²SCAN can give a metal moments that are too large, or that the real one lacks, and can choose the wrong order."], "caution": "The crystal's structure or ground state is in some doubt; see the notes after the results.", "structure": {"cell": {"a": 5.536}, "sites": [["Fe", "3c", 0, 0.5, 0.5], ["Fe", "8g", 0.2471, 0.2471, 0.2471], ["Si", "1a", 0, 0, 0], ["Si", "1b", 0.5, 0.5, 0.5], ["Si", "3d", 0.5, 0, 0]], "relaxed_in": "r²SCAN", "starting_structure": "a calculated one from the Materials Project"}, "values": {"energy_to_exchange_two_nearby_atoms_eV": -0.74}, "ground_state": {"method": "r²SCAN", "program": "dft", "energy_above_hull_meV_per_atom": 64, "magnetic_order": "ferromagnetic", "kind_of_order_is_decided_in_this_method": false}, "notes_on_the_results": {"notes": ["The cheapest pair is Fe1–Si1 (3.91 Å), whose exchange takes −0.74 eV. Since that is below zero, the crystal is lower with some atoms exchanged than in this order.", "The mean distance to the atoms that were nearest to each site goes from 2.41 to 2.36 Å with Si on Fe1's site (8 Fe) and from 2.37 to 2.42 Å with Fe on Si1's site (8 Fe).", "The exchanged atoms' moments: Fe +2.7 μB, against +2.8 on its own site. Each is counted in a sphere whose size follows the atom's shortest bond, so part of a change can come from that. It changes the crystal's net moment by −0.87 μB.", "A learned potential (PET-OMat) gave DFT its first guesses, and found no other low minimum by pushing the atoms around this pair, leaving aside any in which it goes back. Also relaxed: Fe1–Si3 (2.77 Å), 0.92 eV higher; Fe1–Si2 (2.77 Å), 1.29 eV higher. That comparison is only on the relaxation's coarser k-points. Further pairs were relaxed only with that potential, which puts Fe2–Si1 (2.37 Å), Fe2–Si3 (2.39 Å) and Fe2–Si2 (2.42 Å) higher, though it can misrank them.", "The remaining notes are on the crystal's structure and ground state.", "The magnetic order is undecided, since the lowest states are too close to rank with confidence."]}, "run_times": {"this_property": ["The learned potential PET-OMat, relaxations of a supercell with an antisite pair (64 atoms, 6 defect positions): 24 s on 16 vCPUs (Intel Xeon).", "r²SCAN relaxation in a fixed cell, 3 runs (64 atoms, 3×3×3 k-mesh, spin-polarised): from 15 min (4 steps) to 71 min (9 steps) on 16 vCPUs (AMD EPYC), summing to 2.1 h.", "r²SCAN single point, 3 runs (64 atoms, spin-polarised): from 1.9 min (3×3×3 k-mesh) to 17 min (6×6×6 k-mesh) on 16 vCPUs, summing to 30 min.", "r²SCAN single point, 2 runs (16 atoms, spin-polarised): 13 s (108 k-points) and 50 s (864 k-points) on 4 vCPUs (Intel Xeon).", "r²SCAN single point, 2 runs (64 atoms, 3×3×3 k-mesh, spin-polarised): 11 to 16 min each on 32 vCPUs.", "r²SCAN relaxation in a fixed cell (64 atoms, 3×3×3 k-mesh, spin-polarised, 5 steps): 3.2 min on 16 vCPUs (AMD EPYC).", "Together these used 57 vCPU-hours.", "Its runs, timed or not, include those on the perfect crystal."]}}